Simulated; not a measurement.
{"conductor": "Ir (fcc)", "boundary": "Σ5 (210)[001] symmetric tilt boundary", "disorientation_deg": 36.9, "guest": "Mg", "series": ["The resistance that guests add to the Σ5 (210)[001] symmetric tilt boundary of Ir (fcc)", "The resistance that Mg adds to conductors' grain boundaries"], "method": "Landauer transmission at zero bias between two semi-infinite perfect crystals, from plane-wave PAW DFT in our DFT code, in r²SCAN, PBEsol, LAK (the meta-GGA of Lebeda, Aschebrock and Kümmel) and PBEsol+SOC (with spin–orbit coupling), all on one structure. The junction's potential comes from a slab of 55 atoms, with about 15 Å or more of each crystal, k-points that span 38 Å or more, a Gaussian smearing of 0.1 eV and no search for lower electronic states. Each crystal's potential comes from a bulk run of its own. The plane waves fade out smoothly around 570 eV in r²SCAN, 330 eV in PBEsol, 570 eV in LAK and 330 eV in PBEsol+SOC. The conductance per area, G, is averaged over the electrons' energies at 300 K, with the atoms at rest, and is summed over 1,096 inequivalent k-points in r²SCAN, which the program refined. With G₁ and G₂ the perfect crystals' ballistic conductances, the specific resistance is 1/G − (1/G₁ + 1/G₂)/2, a formula that takes the arriving electrons' directions to be randomised. 1 fΩ m² is 10⁻¹⁵ Ω m². Those sizes and methods are of the cell with 6.05 guests per nm². The clean boundary has the same cutoffs, in its own repeat.", "structure_found_by": "The clean boundary is flat, ordered and at 0 K. 5,099 trials on interatomic potentials, ranked by the learned potential PET-MAD, proposed its forms. r²SCAN relaxed the best in a periodic bicrystal, whose boundaries are about 13 Å apart, and this is the lowest that ended soundly, or the simplest that ties with it. It was then set between two perfect crystals at r²SCAN's lattice, which were held at the offset of that bicrystal's grains, and r²SCAN relaxed the 18 Å between them again, in a slab with about 7 Å or more of each. At 1.21 guests per nm², a learned potential proposed the guest's sites, r²SCAN relaxed 6 of them, and the lowest sound one was taken. Each denser cell starts from that site in a smaller repeat, with no new search, so it needn't be the lowest form at its coverage, and whether it would form wasn't calculated. Every cell was relaxed as a bicrystal with guests at one of its two boundaries, whose grains could part and slide, and then between perfect crystals as the clean one was. The guests are an ordered array, and not a random one. The dilute guest had no moment over 0.1 μB, so no cell has spin.", "tests": "On 15 ordered grain boundaries in 11 conductors, 25 Å of each crystal in the slab changed the resistance by at most 0.5%. Relaxing a region about 10 Å thicker around each of those boundaries changed its resistance by at most 2%. As a second code, SIESTA with TBtrans repeated 200 of our smaller ordered boundaries in PBEsol, on the same structures and by the same formula. Of those, 95 had a guest, and 183 were drawn at random. It gave no result on 2 more. Our DFT code's whole resistance differed from SIESTA's by a median 1.3%, and by at most 20%. In seven null tests, in which the guest was the host's own atom in a shaken supercell, the resistance came within 1.5% of the clean boundary's, and our margin for a real change is twice that. Without the refined run, what the guests add in the main method moved by a median 0.2% of the clean boundary's resistance, and by at most 3%, in 51 cells of 19 cases. A null test at copper's coherent twin was then 3.6% off, so without that run the margin is 7% at a boundary that reflects under a tenth.", "lab_check": "We found no usable measurement of what a known amount of an impurity adds to a boundary's resistance. On elemental metals' clean boundaries this method missed its lab check, as in earlier studies, since real polycrystals resisted up to several times as much.", "the_dilute_site": {"about": "In r²SCAN, PBEsol and RPBE, on r²SCAN's structures, scaled to each method's lattice, at a fixed length and at 0 K. A negative energy favours the boundary over the guest's lowest site in the bulk. In 20 tests, twice the area moved such an energy by about 0.04 eV on average (3 to 6% of the mean size), and by 0.2 eV at most. The lab check above isn't of these energies.", "sort": "in place of Ir", "distance_from_the_boundary's_plane_A": 0.03, "segregation_energy_eV": {"r²SCAN": -0.52, "PBEsol": -0.59, "RPBE": -0.59}}, "by_coverage": [{"guests_per_nm2": 1.21, "guests'_spacing_along_their_rows_and_between_those_A": [8.6, 9.6], "doubts": ["Some of these results are doubtful; see the notes after them."], "results": {"r²SCAN": {"specific_resistance_fOhm_m2": 0.533, "conductance_per_fOhm_m2": 0.9797, "perfect_crystal's_ballistic_conductance_per_fOhm_m2": 2.05, "percent_of_channels_reflected": 52.3, "program's_estimate_of_the_k_sum's_error_in_the_conductance_percent": 0.8}, "PBEsol": {"specific_resistance_fOhm_m2": 0.519, "conductance_per_fOhm_m2": 0.9969, "perfect_crystal's_ballistic_conductance_per_fOhm_m2": 2.07, "percent_of_channels_reflected": 51.8, "program's_estimate_of_the_k_sum's_error_in_the_conductance_percent": 0.8}, "LAK": {"specific_resistance_fOhm_m2": 0.566, "conductance_per_fOhm_m2": 0.942, "perfect_crystal's_ballistic_conductance_per_fOhm_m2": 2.02, "percent_of_channels_reflected": 53.4, "program's_estimate_of_the_k_sum's_error_in_the_conductance_percent": 0.8}, "PBEsol+SOC": {"specific_resistance_fOhm_m2": 0.567, "conductance_per_fOhm_m2": 0.9267, "perfect_crystal's_ballistic_conductance_per_fOhm_m2": 1.95, "percent_of_channels_reflected": 52.6, "program's_estimate_of_the_k_sum's_error_in_the_conductance_percent": 0.9}}, "clean_boundary's_specific_resistance_fOhm_m2": {"r²SCAN": 0.456, "PBEsol": 0.448, "LAK": 0.485, "PBEsol+SOC": 0.496}, "added_resistance_fOhm_m2": {"r²SCAN": 0.078, "PBEsol": 0.071, "LAK": 0.082, "PBEsol+SOC": 0.071}, "added_as_percent_of_the_clean": {"r²SCAN": 17, "PBEsol": 16, "LAK": 17, "PBEsol+SOC": 14}, "agreement": "All 4 methods with a value have it raise the resistance, by 14% to 17%.", "in_r²SCAN": {"guest's_neighbours_within_1.25_times_its_shortest_bonds_A": {"Ir": [2.85, 2.85, 2.87, 2.87, 2.87, 2.87, 2.88, 2.88, 2.88, 2.88, 2.91, 2.91]}, "widening_over_the_clean_boundary_A": 0.03, "grains'_slide_from_the_start_A": 0.02, "largest_change_in_a_distance_under_3.5_A_from_the_start_A": 0.01, "guest's_Bader_charge_e": 1.65}, "notes_on_the_results": {"doubts": ["In r²SCAN and PBEsol and LAK and PBEsol+SOC this cell or the clean one lacks the second, refined self-consistent run, so their difference is less sure."]}}, {"guests_per_nm2": 3.03, "guests'_spacing_along_their_rows_and_between_those_A": [4.7, 7.0], "doubts": ["Some of these results are doubtful; see the notes after them."], "results": {"r²SCAN": {"specific_resistance_fOhm_m2": 0.654, "conductance_per_fOhm_m2": 0.8757, "perfect_crystal's_ballistic_conductance_per_fOhm_m2": 2.05, "percent_of_channels_reflected": 57.3, "program's_estimate_of_the_k_sum's_error_in_the_conductance_percent": 0.8}, "PBEsol": {"specific_resistance_fOhm_m2": 0.635, "conductance_per_fOhm_m2": 0.8929, "perfect_crystal's_ballistic_conductance_per_fOhm_m2": 2.06, "percent_of_channels_reflected": 56.7, "program's_estimate_of_the_k_sum's_error_in_the_conductance_percent": 0.8}, "LAK": {"specific_resistance_fOhm_m2": 0.693, "conductance_per_fOhm_m2": 0.8418, "perfect_crystal's_ballistic_conductance_per_fOhm_m2": 2.02, "percent_of_channels_reflected": 58.3, "program's_estimate_of_the_k_sum's_error_in_the_conductance_percent": 0.8}, "PBEsol+SOC": {"specific_resistance_fOhm_m2": 0.694, "conductance_per_fOhm_m2": 0.8297, "perfect_crystal's_ballistic_conductance_per_fOhm_m2": 1.96, "percent_of_channels_reflected": 57.6, "program's_estimate_of_the_k_sum's_error_in_the_conductance_percent": 0.9}}, "clean_boundary's_specific_resistance_fOhm_m2": {"r²SCAN": 0.456, "PBEsol": 0.448, "LAK": 0.485, "PBEsol+SOC": 0.496}, "added_resistance_fOhm_m2": {"r²SCAN": 0.198, "PBEsol": 0.188, "LAK": 0.208, "PBEsol+SOC": 0.198}, "added_as_percent_of_the_clean": {"r²SCAN": 44, "PBEsol": 42, "LAK": 43, "PBEsol+SOC": 40}, "agreement": "All 4 methods with a value have it raise the resistance, by 40% to 44%.", "in_r²SCAN": {"guest's_neighbours_within_1.25_times_its_shortest_bonds_A": {"Ir": [2.83, 2.84, 2.87, 2.87, 2.88, 2.88, 2.88, 2.88, 2.91, 2.91, 2.92, 2.92]}, "widening_over_the_clean_boundary_A": 0.08, "grains'_slide_from_the_start_A": 0.03, "largest_change_in_a_distance_under_3.5_A_from_the_start_A": 0.08, "guest's_Bader_charge_e": 1.65}, "notes_on_the_results": {"doubts": ["In r²SCAN and PBEsol and LAK and PBEsol+SOC this cell or the clean one lacks the second, refined self-consistent run, so their difference is less sure."]}}, {"guests_per_nm2": 6.05, "guests'_spacing_along_their_rows_and_between_those_A": [3.8, 4.3], "doubts": ["Some of these results are doubtful; see the notes after them."], "results": {"r²SCAN": {"specific_resistance_fOhm_m2": 0.963, "conductance_per_fOhm_m2": 0.6893, "perfect_crystal's_ballistic_conductance_per_fOhm_m2": 2.05, "percent_of_channels_reflected": 66.4, "program's_estimate_of_the_k_sum's_error_in_the_conductance_percent": 0.8}, "PBEsol": {"specific_resistance_fOhm_m2": 0.922, "conductance_per_fOhm_m2": 0.7111, "perfect_crystal's_ballistic_conductance_per_fOhm_m2": 2.07, "percent_of_channels_reflected": 65.6, "program's_estimate_of_the_k_sum's_error_in_the_conductance_percent": 0.8}, "LAK": {"specific_resistance_fOhm_m2": 1.04, "conductance_per_fOhm_m2": 0.651, "perfect_crystal's_ballistic_conductance_per_fOhm_m2": 2.02, "percent_of_channels_reflected": 67.8, "program's_estimate_of_the_k_sum's_error_in_the_conductance_percent": 0.8}, "PBEsol+SOC": {"specific_resistance_fOhm_m2": 0.985, "conductance_per_fOhm_m2": 0.6684, "perfect_crystal's_ballistic_conductance_per_fOhm_m2": 1.96, "percent_of_channels_reflected": 65.8, "program's_estimate_of_the_k_sum's_error_in_the_conductance_percent": 0.8}}, "clean_boundary's_specific_resistance_fOhm_m2": {"r²SCAN": 0.456, "PBEsol": 0.448, "LAK": 0.485, "PBEsol+SOC": 0.496}, "added_resistance_fOhm_m2": {"r²SCAN": 0.507, "PBEsol": 0.474, "LAK": 0.556, "PBEsol+SOC": 0.489}, "added_as_percent_of_the_clean": {"r²SCAN": 111, "PBEsol": 106, "LAK": 115, "PBEsol+SOC": 98}, "agreement": "All 4 methods with a value have it raise the resistance, by 98% to 115%.", "in_r²SCAN": {"guest's_neighbours_within_1.25_times_its_shortest_bonds_A": {"Ir": [2.81, 2.81, 2.87, 2.87, 2.87, 2.87, 2.95, 2.95, 2.95, 2.95, 2.95, 2.96]}, "widening_over_the_clean_boundary_A": 0.18, "grains'_slide_from_the_start_A": 0.03, "largest_change_in_a_distance_under_3.5_A_from_the_start_A": 0.08, "guest's_Bader_charge_e": 1.64}, "notes_on_the_results": {"doubts": ["In r²SCAN and PBEsol and LAK and PBEsol+SOC this cell or the clean one lacks the second, refined self-consistent run, so their difference is less sure.", "In the transmission's longer slab r²SCAN leaves a force of 0.10 eV/Å on a relaxed atom."]}}], "the_boundary": {"about": "In r²SCAN, for the clean boundary in the periodic bicrystal. A bond joins atoms within 3.28 Å. An atom is disturbed if its neighbours lie, as a root mean square, over a tenth of the shortest bond from their places in either grain.", "lattice_constants_A": [3.845, 3.845, 3.845], "energy_J_m2": 1.634, "excess_volume_A3_per_A2": 0.4, "repeat's_area_A2": 16.5, "the_boundary's_plane_is": "a mirror", "disturbed_atoms_per_nm2": 30.3, "net_bonds_missing_per_nm2": 18.2, "shortest_distances_A": {"bicrystal": {"Ir–Ir": 2.41}, "bulk": {"Ir–Ir": 2.72}}}, "structure_at_6.05_guests_per_nm2": {"guest's_place_among_the_atoms_between_counted_from_0": 10, "repeat_in_the_plane_A": [[3.845, 0.0, 0.0], [1.9225, 4.2988, 0.0]], "lower_crystal": {"fills_the_heights_below_A": 4.036, "vectors_A": [[-3.845, 0.0, 0.0], [-1.9225, -4.2988, 0.0], [-1.9225, -1.7195, 0.8598]], "atoms_A": [["Ir", 3.843, 1.303, 7.045]]}, "atoms_between_A": [["Ir", 3.844, 2.17, 4.457], ["Ir", 1.921, 0.441, 5.341], ["Ir", 1.921, 3.027, 6.179], ["Ir", 3.844, 1.318, 7.018], ["Ir", 3.844, 3.886, 7.917], ["Ir", 1.921, 2.166, 8.758], ["Ir", 3.844, 0.451, 9.603], ["Ir", 3.844, 3.026, 10.547], ["Ir", 1.921, 1.258, 11.282], ["Ir", 1.921, 3.864, 12.156], ["Mg", 3.844, 2.104, 13.354], ["Ir", 1.922, 3.866, 14.552], ["Ir", 1.922, 1.26, 15.426], ["Ir", 3.845, 3.029, 16.16], ["Ir", 3.845, 0.453, 17.105], ["Ir", 1.922, 2.169, 17.95], ["Ir", 3.845, 3.889, 18.791], ["Ir", 3.845, 1.321, 19.69], ["Ir", 1.922, 3.031, 20.529], ["Ir", 1.922, 0.445, 21.367], ["Ir", 3.845, 2.174, 22.251]], "upper_crystal": {"fills_the_heights_above_A": 22.672, "vectors_A": [[3.845, 0.0, 0.0], [1.9225, 4.2988, 0.0], [1.9225, 1.7195, 0.8598]], "atoms_A": [["Ir", 1.922, 3.028, 20.522]]}}, "run_times": ["r²SCAN relaxation between two leads, in our DFT code, 2 runs (37 atoms): 56 to 232 s each on 16 vCPUs (AMD EPYC, Intel Xeon Platinum 8488C).", "r²SCAN relaxation of a bicrystal and its third vector, in our DFT code (150 atoms): 192 s on 32 vCPUs (AMD EPYC).", "r²SCAN relaxation of a bicrystal and its third vector, in our DFT code (150 atoms): 14 s on one H100.", "r²SCAN relaxation between two leads, in our DFT code, 2 runs (74 to 185 atoms): 158 to 969 s each on 32 vCPUs (AMD EPYC).", "r²SCAN transmission in our DFT code, 2 runs (110 to 275 atoms): 105 to 555 s each on one H100.", "PBEsol transmission in our DFT code, 2 runs (110 to 275 atoms): 92 to 374 s each on one H100.", "LAK transmission in our DFT code, 2 runs (110 to 275 atoms): 118 to 579 s each on one H100.", "PBEsol+SOC transmission in our DFT code, 3 runs (55 to 275 atoms): 136 to 3,498 s each on one H100.", "r²SCAN transmission in our DFT code, 2 runs (55 atoms): 413 to 1,282 s each on 16 vCPUs (AMD EPYC, Intel Xeon).", "PBEsol transmission in our DFT code, 2 runs (55 atoms): 478 to 895 s each on 16 vCPUs (AMD EPYC, Intel Xeon).", "LAK transmission in our DFT code, 2 runs (55 atoms): 448 to 756 s each on 16 vCPUs (AMD EPYC, AMD EPYC 9R45).", "PBEsol+SOC transmission in our DFT code (55 atoms): 3,460 s on 32 vCPUs (Intel Xeon).", "r²SCAN relaxation of a bicrystal and its third vector, in our DFT code, 4 runs (30 to 60 atoms): 53 to 211 s each on 16 vCPUs (AMD EPYC, AMD EPYC 9755, Intel Xeon)."]}